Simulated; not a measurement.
{"material": "amorphous SiO₂/largely crystalline HfO₂ with an oxide layer of 75% Tb and 25% Pr", "family": "dipole layers between amorphous silica and largely crystalline hafnia", "design": {"dopant": "Pr", "codopant": "Tb", "share": 75}, "added_cations_1e14_per_cm2": {"Pr": 1.81, "Tb": 5.44}, "method": "Learned potentials made this structure. NEP89 quenched the two films, and PET-MAD relaxed them, and then, with every mass set to 25 u, melted the middle of the stack at 5000 K, held it at 3200 K for 4.5 ps, cooled it to 1400 K in 9 ps and then to 100 K, and relaxed it. r²SCAN in our DFT code at 500 eV (PAW, Γ point, dipole correction) then relaxed it for up to 12 steps, towards 0.12 eV/Å. Atoms tagged 0 stayed where the potentials put them, and those tagged 2 moved as one body. The undoped stacks' and crystalline oxides' values were calculated beforehand in our DFT code, with the same PAW files. A threshold shift is the vacuum step of a blank, which is the same stack with a layer of HfO₂, less this stack's. The learned potential is poor for open 4f shells, so it melted La in place of Pr, and only the DFT relaxation tells the two apart. There Pr is trivalent, with its 4f electrons held in the core, so their levels are left out of the gap. The learned potential is poor for open 4f shells, so it melted Y in place of Tb, and only the DFT relaxation tells the two apart. There Tb is trivalent, with its 4f electrons held in the core, so their levels are left out of the gap.", "check_against_measurements": "This method missed its check: for six elements, differences between mean shifts were 0.32 V off, where 0.25 was allowed and predicting no change gives 0.44. That supports a large change's direction, and not its size. The other quantities are unchecked. No measured shift was compared for Pr. No measured shift was compared for Tb.", "limits": "There is no silicon channel, gate metal or fixed charge, and the layer was put at the interface by hand. The potentials have no explicit long-range electrostatics. PET-MAD's energies favour large dipoles more than r²SCAN's do, so it probably exaggerates differences between layers. The slab's free faces can set its gap. The melt's height is fixed by an assumed volume for each oxide, which the added thickness mostly repeats.", "note": "This is one small glass. Its step scatters from glass to glass by 0.6 to 1.2 V, depending on the layer, so only the mean of many is a prediction. A state's shares are as our DFT code divides it among the atoms, and another division would give other shares.", "caution": "Some of these results are doubtful; see the notes after them.", "zero_of_the_shifts": "The blank only adds HfO₂ to HfO₂, which should shift nothing, yet its vacuum step lies 0.26 ± 0.05 V from that of the stack with no layer, for an unknown cause. So the zero of these shifts is unsure by about that much, and those from the blank were mostly more negative than the measured ones.", "threshold_shift_of_all_cells_V": {"mean": -0.464, "standard_error": 0.074, "cells": 128, "mean_from_the_stack_with_no_layer": -0.199}, "r2SCAN": {"vacuum_step_hafnia_less_silica_eV": -1.067, "slab_gap_eV": 3.798, "highest_filled_state_shares": {"O": 0.95, "Si": 0.01, "Hf": 0.03, "Tb": 0.02, "Pr": 0.0}, "lowest_empty_state_shares": {"O": 0.41, "Si": 0.0, "Hf": 0.52, "Tb": 0.06, "Pr": 0.01}, "threshold_shift_V": 0.069, "largest_force_left_eV_per_angstrom": 1.829, "dopants": {"Pr": {"effective_coordination_number": 5.57, "oxygen_bond_angstrom": 2.42, "share_of_its_oxygens_on_Si": 0.62, "share_of_its_oxygens_on_Hf": 0.38}, "Tb": {"effective_coordination_number": 5.4, "oxygen_bond_angstrom": 2.302, "share_of_its_oxygens_on_Si": 0.55, "share_of_its_oxygens_on_Hf": 0.55}}, "Si_O_Si_bridges": 40, "oxygens_on_one_Si": 16, "O_O_bonds": 0}, "structure_from_the_learned_potentials": {"cell_angstrom": [10.5, 10.5, 29.0], "elements": "O O Si Si Si Si O Si O O O Si O O O O O O O O Si Si Si Si O O O O O O O Si O O O O O O Si O Si O O O Si Si Si Si O O Si Si Si O O O Si O O O O O O Si Si Si O O O O O O Hf O O O Hf O Hf O O Hf Hf O Hf O O O O Hf O Hf Hf O O O O O O O O O O O O O O O O Hf O O Hf Hf O Hf O O O O Hf Hf Hf O Hf Hf Hf Hf O O O O O O Hf O O O O Hf Hf O O Hf O O O Tb O Tb Tb O Pr O O O Pr Tb O Tb O Tb O O", "tags": "01000011111001110101001001000010001001101101101111101111101100010011000011211122222122212221112211222121211111121222211212121221121122211211212111111111111111111111", "positions_angstrom": [[1.488, 1.186, 6.831], [3.552, 1.319, 9.886], [5.208, 3.607, 6.175], [2.001, 6.512, 8.396], [0.108, 1.765, 7.526], [2.524, 10.424, 6.605], [8.781, 2.352, 10.637], [5.999, 1.268, 14.615], [9.818, 0.501, 15.628], [10.178, 9.578, 13.508], [2.955, 4.689, 11.997], [10.142, 4.735, 7.826], [2.964, 9.984, 8.124], [8.075, 7.192, 9.999], [4.932, 9.536, 9.98], [6.94, 2.499, 14.342], [0.076, 7.246, 5.032], [6.803, 10.352, 14.597], [6.92, 10.474, 6.044], [2.048, 0.453, 13.166], [5.449, 0.636, 6.378], [6.545, 5.991, 6.317], [4.88, 7.951, 13.567], [3.738, 6.014, 6.04], [5.057, 3.62, 7.792], [4.744, 5.335, 10.069], [7.717, 6.801, 5.561], [5.443, 2.107, 5.698], [2.614, 6.814, 5.208], [1.752, 9.341, 5.674], [1.922, 7.227, 9.838], [5.653, 4.68, 8.855], [9.348, 0.839, 7.016], [1.266, 7.563, 7.4], [5.828, 0.988, 11.589], [9.539, 5.99, 7.005], [3.376, 6.123, 7.625], [10.024, 8.761, 9.83], [8.209, 3.744, 10.106], [9.103, 8.836, 6.147], [0.842, 10.189, 12.482], [0.293, 1.754, 9.123], [10.342, 3.314, 7.045], [10.496, 0.568, 11.434], [4.437, 5.294, 11.742], [9.23, 7.217, 5.961], [10.248, 9.523, 15.197], [5.925, 9.974, 11.19], [6.697, 3.705, 9.647], [9.12, 4.443, 9.004], [10.397, 1.994, 10.686], [4.172, 0.146, 9.003], [0.675, 7.906, 10.622], [5.482, 4.229, 12.356], [8.363, 4.823, 11.343], [10.348, 6.605, 11.326], [8.67, 6.427, 11.304], [7.96, 9.428, 8.241], [0.712, 3.123, 11.463], [7.55, 9.534, 10.893], [6.523, 4.466, 5.749], [3.907, 4.44, 5.612], [3.986, 0.092, 5.858], [8.38, 8.788, 9.671], [1.427, 7.761, 5.783], [8.323, 10.082, 6.814], [6.072, 7.769, 14.683], [3.649, 8.547, 14.488], [5.176, 6.732, 5.85], [1.083, 5.178, 8.436], [6.45, 5.825, 7.968], [5.37, 0.556, 7.997], [7.674, 9.776, 19.791], [1.103, 6.343, 14.573], [7.638, 4.326, 22.146], [5.523, 7.356, 17.594], [2.317, 7.248, 15.739], [9.292, 5.412, 20.314], [7.638, 8.107, 23.525], [0.643, 6.86, 21.944], [4.138, 4.332, 22.156], [5.888, 5.442, 22.429], [4.136, 8.11, 23.531], [8.081, 6.855, 12.712], [5.888, 0.198, 22.438], [0.638, 4.331, 22.155], [9.388, 1.561, 23.918], [5.659, 3.836, 17.336], [2.387, 1.566, 23.925], [4.138, 2.862, 23.549], [5.888, 1.563, 23.915], [1.836, 4.713, 18.577], [4.907, 3.751, 19.222], [2.309, 0.399, 20.259], [2.388, 9.258, 23.962], [2.388, 4.01, 23.968], [4.998, 1.754, 18.79], [0.194, 4.241, 17.263], [9.384, 4.006, 23.967], [0.641, 9.585, 22.145], [4.13, 1.613, 21.962], [6.369, 8.098, 19.833], [2.386, 6.816, 23.909], [7.246, 10.445, 17.973], [7.636, 1.608, 21.96], [9.42, 0.352, 20.251], [7.186, 3.129, 19.323], [5.856, 5.477, 20.22], [1.773, 2.199, 15.48], [5.529, 5.684, 16.475], [8.12, 5.651, 18.017], [4.126, 6.861, 21.945], [7.804, 6.638, 19.756], [0.64, 8.108, 23.53], [5.89, 9.254, 23.957], [2.388, 0.204, 22.443], [7.638, 9.581, 22.139], [3.82, 5.952, 15.588], [1.479, 6.746, 17.613], [4.136, 9.585, 22.145], [6.75, 1.978, 17.628], [0.638, 2.861, 23.55], [4.059, 0.035, 19.314], [9.389, 6.811, 23.897], [0.615, 1.422, 19.835], [9.388, 5.442, 22.429], [2.388, 5.448, 22.434], [4.59, 7.069, 19.505], [5.833, 10.462, 20.349], [5.891, 4.008, 23.968], [4.514, 1.218, 13.968], [3.182, 8.45, 19.616], [5.886, 6.814, 23.896], [0.64, 1.613, 21.963], [7.638, 2.859, 23.546], [2.037, 5.815, 20.203], [0.236, 3.33, 19.581], [9.387, 9.251, 23.955], [5.559, 1.181, 16.207], [8.952, 3.955, 18.787], [9.389, 0.198, 22.438], [0.792, 1.072, 17.918], [7.636, 6.855, 21.941], [0.109, 2.141, 16.451], [3.944, 5.447, 18.388], [5.643, 8.996, 12.505], [1.263, 9.15, 15.671], [1.056, 7.697, 19.791], [7.141, 5.396, 15.365], [0.866, 4.856, 12.787], [5.898, 9.316, 16.464], [2.95, 3.246, 19.207], [9.47, 5.915, 15.837], [9.101, 8.384, 15.424], [1.363, 8.838, 11.717], [8.631, 2.621, 17.212], [3.82, 2.169, 11.918], [7.845, 8.847, 13.517], [3.995, 9.942, 17.411], [2.897, 0.403, 15.259], [9.61, 4.479, 14.049], [7.407, 4.352, 13.501], [4.538, 6.723, 12.555], [9.053, 8.194, 19.547]]}, "structure_after_r2SCAN": {"cell_angstrom": [10.5, 10.5, 29.0], "elements": "O O Si Si Si Si O Si O O O Si O O O O O O O O Si Si Si Si O O O O O O O Si O O O O O O Si O Si O O O Si Si Si Si O O Si Si Si O O O Si O O O O O O Si Si Si O O O O O O Hf O O O Hf O Hf O O Hf Hf O Hf O O O O Hf O Hf Hf O O O O O O O O O O O O O O O O Hf O O Hf Hf O Hf O O O O Hf Hf Hf O Hf Hf Hf Hf O O O O O O Hf O O O O Hf Hf O O Hf O O O Tb O Tb Tb O Pr O O O Pr Tb O Tb O Tb O O", "tags": "01000011111001110101001001000010001001101101101111101111101100010011000011211122222122212221112211222121211111121222211212121221121122211211212111111111111111111111", "positions_angstrom": [[1.488, 1.186, 6.831], [3.512, 1.346, 9.795], [5.208, 3.607, 6.175], [2.001, 6.512, 8.396], [0.108, 1.765, 7.526], [2.524, 10.424, 6.605], [8.836, 2.488, 10.763], [5.849, 1.39, 14.509], [9.936, 0.785, 15.5], [10.176, 9.734, 13.455], [3.087, 4.734, 12.057], [10.142, 4.735, 7.826], [2.964, 9.984, 8.124], [8.094, 7.296, 10.154], [4.951, 9.576, 9.974], [6.932, 2.59, 14.692], [0.076, 7.246, 5.032], [6.659, 10.501, 14.316], [6.92, 10.474, 6.044], [2.032, 0.609, 13.13], [5.449, 0.636, 6.378], [6.545, 5.991, 6.317], [4.877, 8.029, 13.41], [3.738, 6.014, 6.04], [5.057, 3.62, 7.792], [4.736, 5.316, 10.044], [7.717, 6.801, 5.561], [5.443, 2.107, 5.698], [2.614, 6.814, 5.208], [1.752, 9.341, 5.674], [1.967, 7.282, 9.809], [5.653, 4.68, 8.855], [9.348, 0.839, 7.016], [1.266, 7.563, 7.4], [5.77, 1.078, 11.6], [9.539, 5.99, 7.005], [3.376, 6.123, 7.625], [10.064, 8.815, 9.799], [8.226, 3.831, 10.138], [9.103, 8.836, 6.147], [0.868, 10.281, 12.442], [0.238, 1.755, 9.12], [10.342, 3.314, 7.045], [10.476, 0.638, 11.418], [4.559, 5.285, 11.717], [9.23, 7.217, 5.961], [10.248, 9.794, 15.118], [5.948, 10.091, 11.142], [6.723, 3.745, 9.668], [9.12, 4.464, 9.0], [10.437, 2.064, 10.687], [4.172, 0.146, 9.003], [0.728, 7.961, 10.606], [5.598, 4.221, 12.322], [8.426, 4.918, 11.36], [10.432, 6.677, 11.285], [8.817, 6.501, 11.385], [7.96, 9.428, 8.241], [0.923, 3.11, 11.39], [7.602, 9.692, 10.875], [6.523, 4.466, 5.749], [3.907, 4.44, 5.612], [3.986, 0.092, 5.858], [8.421, 8.856, 9.692], [1.427, 7.761, 5.783], [8.323, 10.082, 6.814], [6.03, 7.854, 14.566], [3.572, 8.618, 14.168], [5.176, 6.732, 5.85], [1.083, 5.178, 8.436], [6.45, 5.825, 7.968], [5.37, 0.556, 7.997], [8.041, 10.348, 19.265], [0.962, 6.511, 14.382], [7.972, 4.85, 21.646], [5.357, 7.529, 17.163], [2.287, 7.457, 15.399], [9.561, 5.973, 19.805], [7.973, 8.631, 23.024], [0.977, 7.385, 21.443], [4.472, 4.856, 21.655], [6.223, 5.967, 21.929], [4.471, 8.634, 23.03], [8.318, 6.887, 12.849], [6.223, 0.723, 21.937], [0.973, 4.855, 21.655], [9.722, 2.085, 23.417], [5.595, 4.073, 16.935], [2.722, 2.09, 23.425], [4.472, 3.386, 23.048], [6.223, 2.087, 23.415], [1.876, 5.077, 18.296], [4.965, 3.95, 18.926], [2.615, 0.807, 19.794], [2.723, 9.782, 23.461], [2.722, 4.535, 23.468], [5.006, 2.06, 18.386], [0.231, 4.68, 16.909], [9.719, 4.531, 23.466], [0.975, 10.109, 21.645], [4.465, 2.137, 21.462], [6.51, 8.613, 19.075], [2.721, 7.34, 23.408], [7.492, 10.908, 17.477], [7.971, 2.133, 21.46], [9.82, 0.887, 19.675], [7.169, 3.476, 18.886], [6.103, 5.948, 19.764], [1.626, 2.928, 14.663], [5.404, 5.902, 16.064], [8.185, 6.037, 17.647], [4.46, 7.385, 21.444], [7.98, 7.188, 19.303], [0.974, 8.632, 23.03], [6.225, 9.778, 23.456], [2.723, 0.728, 21.942], [7.973, 10.105, 21.638], [3.671, 6.026, 15.185], [1.616, 7.063, 17.333], [4.471, 10.11, 21.645], [6.776, 2.376, 17.075], [0.972, 3.386, 23.049], [4.354, 0.214, 19.042], [9.724, 7.335, 23.397], [1.075, 1.994, 19.236], [9.722, 5.966, 21.929], [2.722, 5.972, 21.934], [4.634, 7.294, 19.082], [6.236, 10.989, 19.906], [6.226, 4.532, 23.467], [4.37, 1.607, 13.902], [3.362, 8.798, 19.355], [6.221, 7.338, 23.395], [0.974, 2.137, 21.462], [7.972, 3.384, 23.045], [2.418, 6.295, 19.798], [0.297, 3.801, 19.218], [9.721, 9.776, 23.455], [5.412, 1.241, 16.066], [8.974, 4.341, 18.484], [9.724, 0.722, 21.938], [1.211, 1.85, 17.232], [7.971, 7.379, 21.441], [-0.032, 2.786, 15.816], [4.018, 5.595, 18.008], [5.697, 9.035, 12.379], [1.268, 9.41, 15.568], [1.231, 8.175, 19.335], [7.133, 5.504, 15.09], [1.181, 4.499, 13.203], [6.018, 9.529, 16.342], [2.887, 3.529, 19.044], [9.376, 6.207, 15.556], [9.061, 8.69, 15.362], [1.398, 8.952, 11.668], [8.696, 3.069, 16.876], [3.606, 2.212, 11.822], [7.862, 8.982, 13.367], [4.039, 10.095, 17.197], [2.701, 0.937, 15.32], [9.687, 4.131, 14.279], [7.504, 4.252, 13.444], [4.708, 6.736, 12.428], [9.275, 8.704, 19.067]]}, "notes_on_the_results": {"known_limit": "Where our DFT code holds a lanthanide's 4f shell in the core, it uses pslibrary's PAW files with an added f projector. That projector was set by agreement with VASP, so a repeat in VASP isn't wholly independent. "}, "run_times": ["melt and quench of 2 cells with the learned potential PET-MAD, 64 runs (164 atoms): 2,642 to 5,636 s each on 4 vCPUs (AMD EPYC, Intel Xeon).", "r²SCAN relaxation in our DFT code, 128 runs (164 atoms): 145 to 1,518 s each on 16 vCPUs (AMD EPYC, Intel Xeon).", "HSE06 single point in our DFT code, 4 runs (164 atoms): 459 to 726 s each on 16 vCPUs (AMD EPYC)."]}